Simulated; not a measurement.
{"formula": "YScO2S", "space_group": "P4mm", "property": "infrared spectrum", "method": {"name": "r²SCAN, from the harmonic vibrations at Γ and the Born charges", "program": "dft", "known_error": "In our tests of r²SCAN on 200 measured infrared and Raman lines of 41 crystals, half of the frequencies were within 1.6% and nine in ten within 7%, soft ones worst, but no intensity was compared with a measurement."}, "notes": ["By symmetry, the optical modes are B1, seen in Raman spectra alone; and 3A1 + 4E, seen in both Raman and infrared spectra.", "Only a few kinds of bond are examined in naming a mode's motion, so it may also stretch others.", "The lines are at their harmonic, transverse frequencies. Stability away from Γ wasn't calculated. Intensities are areas, averaged over directions and for a mole of the formula as it's written. A relative one has the largest as 100, and is null where symmetry forbids the line. Brackets give the direction of the field that is absorbed. Only the main shares of the kinetic energy are given.", "The remaining notes are on the crystal's structure and ground state.", "The gap in r²SCAN is typically 20 to 30% too narrow, by our tests."], "values": {"infrared_active_lines": 7, "strongest_line_cm-1": 382, "its_intensity_km_per_mol": 2201, "total_intensity_km_per_mol": 4398, "highest_polar_longitudinal_frequency_cm-1": 652, "lines": [{"frequency_cm-1": 143, "symmetry": "E (⊥ c)", "relative_intensity": 16, "raman_active": true, "kinetic_energy": "S 83%"}, {"frequency_cm-1": 200, "symmetry": "E (⊥ c)", "relative_intensity": 2, "raman_active": true, "kinetic_energy": "Sc 51%, Y 40%"}, {"frequency_cm-1": 255, "symmetry": "A1 (∥ c)", "relative_intensity": 9, "raman_active": true, "kinetic_energy": "Y 47%, S 42%"}, {"frequency_cm-1": 322, "symmetry": "B1", "relative_intensity": null, "raman_active": true, "kinetic_energy": "O 100%"}, {"frequency_cm-1": 353, "symmetry": "A1 (∥ c)", "relative_intensity": 18, "raman_active": true, "kinetic_energy": "Sc 62%, S 34%"}, {"frequency_cm-1": 382, "symmetry": "E (⊥ c)", "relative_intensity": 100, "raman_active": true, "kinetic_energy": "O 79%, Sc 18%"}, {"frequency_cm-1": 478, "symmetry": "A1 (∥ c)", "relative_intensity": 25, "raman_active": true, "kinetic_energy": "O 82%"}, {"frequency_cm-1": 572, "symmetry": "E (⊥ c)", "relative_intensity": 30, "raman_active": true, "kinetic_energy": "O 94%", "motion": "stretches Sc–O"}]}, "structure": {"cell": {"a": 3.82, "c": 5.832}, "sites": [["Y", "1a", 0, 0, 0], ["Sc", "1b", 0.5, 0.5, 0.3408], ["O", "2c", 0.5, 0, 0.2156], ["S", "1b", 0.5, 0.5, 0.7695]], "relaxed_in": "r²SCAN", "starting_structure": "a calculated one from the Open Quantum Materials Database"}, "ground_state": {"method": "r²SCAN", "program": "dft", "energy_above_hull_meV_per_atom": 38, "magnetic_order": "none"}, "notes_on_the_results": {"notes": ["The Born charges, as means over directions and each element's atoms, are 3.72 for Y, 3.71 for Sc, −2.61 for O and −2.20 for S. A line's dipole needn't follow from the mean Born charges, since their principal values run from −3.31 to −2.12 for O."]}, "run_times": {"this_property": ["r²SCAN DFPT Γ-point phonons, permittivity and Born charges with their ground state (5 atoms, 100 k-points, further k-points of its own for the field's response): 19 s on 4 vCPUs (AMD EPYC)."]}}